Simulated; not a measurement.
{"material": "amorphous SiO₂/largely crystalline HfO₂ with an oxide layer of U, at 3.6×10¹⁴ cations/cm²", "family": "thinner and thicker dipole layers between amorphous silica and largely crystalline hafnia", "design": {"dopant": "U", "codopant": null, "share": 50, "cations": 4}, "added_cations_1e14_per_cm2": {"U": 3.63}, "method": "Learned potentials made this structure. NEP89 quenched the two films, and PET-MAD relaxed them, and then, with every mass set to 25 u, melted the middle of the stack at 5000 K, held it at 3200 K for 4.5 ps, cooled it to 1400 K in 9 ps and then to 100 K, and relaxed it. r²SCAN at 500 eV (PAW, Γ point, dipole correction) then relaxed it for up to 12 steps, towards 0.12 eV/Å. Atoms tagged 0 stayed where the potentials put them, and those tagged 2 moved as one body. The undoped stacks' and crystalline oxides' values were calculated beforehand in the DFT code, with the same PAW files. A threshold shift is the vacuum step of a blank, which is the same stack with a layer of HfO₂, less this stack's. The blank's layer has as many cations as this one. What HSE06 adds to the blank is taken from a blank with eight. No cell was tested for whether bonds still join the silica to the hafnia.", "check_against_measurements": "At this dose the method failed its check. With La, Al and Y, mean shifts from the blank were 0.165 V off, where predicting no shift gives 0.166, though the three came out in the measured order. From the stack with no layer, which wasn't the check's zero, they were 0.05 V off. The measured values were interpolated or scaled from other doses, and the other elements and quantities are unchecked at this one. No measured shift was compared for U.", "limits": "There is no silicon channel, gate metal or fixed charge, and the layer was put at the interface by hand. The potentials have no explicit long-range electrostatics. PET-MAD's energies favour large dipoles more than r²SCAN's do, so it probably exaggerates differences between layers. The slab's free faces can set its gap. The melt's height is fixed by an assumed volume for each oxide, which the added thickness mostly repeats.", "note": "This is one small glass. Its step scatters from glass to glass by 0.6 to 1.2 V, depending on the layer, so only the mean of many is a prediction. A state's shares are as the DFT code divides it among the atoms, and another division would give other shares.", "zero_of_the_shifts": "The blank only adds HfO₂ to HfO₂, which should shift nothing, yet its vacuum step lies 0.21 ± 0.05 V from that of the stack with no layer, for an unknown cause. So the zero of these shifts is unsure by about that much, and those from the blank were mostly more negative than the measured ones.", "threshold_shift_of_all_cells_V": {"mean": -0.295, "standard_error": 0.068, "cells": 122, "mean_from_the_stack_with_no_layer": -0.094}, "r2SCAN": {"vacuum_step_hafnia_less_silica_eV": -0.956, "slab_gap_eV": 1.368, "highest_filled_state_shares": {"O": 0.95, "Si": 0.0, "Hf": 0.05, "U": 0.0}, "lowest_empty_state_shares": {"O": 0.09, "Si": 0.0, "Hf": 0.0, "U": 0.91}, "threshold_shift_V": -0.104, "largest_force_left_eV_per_angstrom": 0.234, "dopants": {"U": {"effective_coordination_number": 3.05, "oxygen_bond_angstrom": 1.91, "share_of_its_oxygens_on_Si": 0.27, "share_of_its_oxygens_on_Hf": 0.4}}, "Si_O_Si_bridges": 43, "oxygens_on_one_Si": 10, "O_O_bonds": 0}, "structure_from_the_learned_potentials": {"cell_angstrom": [10.5, 10.5, 28.0], "elements": "O O Si O O O O Si Si O O Si O O O Si O O Si Si Si O O Si O O O Si O O Si Si O O O O O Si Si O O O Si Si O O Si O O Si O O O O O O O O O Si O Si Si O O O O Si Si O O Si Hf O O O Hf Hf O O O Hf O Hf O Hf Hf O O Hf Hf O O O O Hf O O O O Hf Hf O Hf Hf O O O O O O O O O Hf Hf Hf Hf O O O O O Hf O O Hf O O O O Hf O O O Hf Hf O O O Hf O O O O O O O O O O O U U O O O O U U", "tags": "1000101110101100011011011111001100111011010100010001010111100101000010001122121211112122222221222112121221121122111212221221111111121222112212211111111111111111", "positions_angstrom": [[3.757, 5.486, 11.301], [0.514, 7.755, 7.838], [7.578, 5.099, 5.876], [5.448, 2.96, 7.23], [1.232, 9.744, 12.76], [6.96, 9.418, 5.659], [8.098, 1.192, 16.79], [7.386, 3.138, 10.836], [3.052, 0.32, 9.445], [1.35, 4.02, 5.292], [2.425, 3.959, 17.293], [0.034, 3.964, 6.276], [1.952, 0.901, 10.493], [7.821, 9.972, 12.921], [3.249, 5.728, 5.522], [6.077, 6.374, 8.13], [7.47, 6.648, 5.302], [9.851, 6.097, 9.539], [8.077, 9.042, 14.244], [3.808, 7.034, 6.286], [5.04, 4.886, 10.521], [7.541, 2.028, 12.007], [5.039, 7.69, 5.457], [10.226, 4.78, 13.66], [8.207, 6.972, 11.173], [7.489, 2.397, 9.405], [5.975, 3.787, 11.285], [6.995, 7.262, 12.185], [6.71, 7.757, 7.563], [0.316, 5.029, 7.468], [7.867, 0.855, 9.015], [4.511, 8.893, 11.211], [4.504, 6.445, 7.66], [2.979, 3.756, 7.363], [4.36, 9.088, 16.713], [4.325, 10.234, 10.331], [10.218, 5.567, 12.234], [4.164, 3.02, 8.187], [9.215, 5.737, 10.958], [2.251, 8.482, 14.73], [4.05, 3.232, 5.039], [1.859, 6.169, 9.506], [5.555, 2.891, 5.624], [2.27, 8.561, 13.083], [9.461, 0.794, 8.47], [3.743, 1.508, 8.596], [9.966, 0.881, 6.94], [7.853, 10.497, 10.384], [0.534, 10.145, 6.628], [2.902, 4.169, 5.772], [2.411, 9.718, 8.367], [5.973, 5.98, 9.708], [6.595, 4.036, 5.112], [8.656, 4.516, 14.192], [0.008, 2.388, 6.664], [9.87, 0.918, 11.781], [6.007, 8.377, 11.528], [1.956, 7.256, 12.125], [3.694, 7.837, 10.3], [0.559, 6.25, 8.478], [9.084, 4.483, 5.71], [8.249, 0.568, 11.858], [1.488, 8.949, 7.282], [4.367, 3.924, 9.446], [8.576, 0.774, 6.13], [6.12, 1.372, 5.449], [6.996, 5.216, 7.411], [7.029, 0.372, 6.385], [2.727, 6.645, 10.803], [2.605, 8.134, 6.396], [6.599, 0.377, 8.009], [6.583, 7.89, 5.938], [6.717, 2.374, 17.806], [3.314, 9.162, 19.303], [6.538, 5.585, 22.953], [1.619, 0.337, 21.147], [9.521, 3.764, 18.812], [2.73, 9.084, 21.429], [8.202, 7.482, 17.333], [9.396, 3.836, 20.948], [4.225, 6.657, 14.139], [6.989, 5.814, 17.573], [8.162, 3.966, 17.322], [3.88, 3.695, 18.768], [4.096, 2.087, 22.917], [1.319, 5.642, 16.683], [0.143, 0.334, 22.534], [4.149, 0.338, 20.953], [9.344, 2.087, 22.908], [2.733, 2.087, 21.438], [7.98, 5.584, 21.425], [9.343, 5.59, 22.904], [6.539, 9.08, 22.953], [0.18, 2.057, 18.652], [1.287, 2.085, 22.961], [5.394, 0.331, 22.538], [4.146, 3.834, 20.954], [0.54, 7.563, 16.958], [3.677, 1.573, 17.041], [6.865, 3.832, 21.146], [3.803, 7.33, 18.769], [5.393, 7.332, 22.531], [3.105, 6.69, 16.877], [5.394, 3.833, 22.539], [7.982, 2.084, 21.43], [2.737, 2.021, 19.319], [6.092, 0.181, 18.022], [1.616, 3.835, 21.147], [9.651, 9.867, 17.283], [0.157, 5.477, 18.386], [9.393, 7.334, 20.942], [6.866, 0.333, 21.143], [0.218, 3.218, 13.492], [0.523, 8.713, 19.432], [10.36, 10.464, 19.067], [0.141, 3.835, 22.536], [1.709, 1.947, 17.159], [2.73, 5.587, 21.431], [1.285, 5.587, 22.955], [9.397, 0.339, 20.946], [7.662, 7.607, 13.619], [4.144, 7.332, 20.947], [6.538, 2.081, 22.957], [7.636, 9.612, 17.342], [8.051, 2.323, 19.312], [0.028, 3.471, 16.538], [4.159, 0.483, 18.661], [3.094, 5.546, 19.356], [8.235, 5.64, 19.299], [6.729, 3.048, 15.481], [5.619, 7.17, 18.173], [0.141, 7.334, 22.528], [8.385, 9.193, 19.294], [1.612, 7.335, 21.136], [4.096, 9.083, 22.903], [7.98, 9.084, 21.423], [0.667, 9.374, 16.003], [8.644, 1.388, 14.181], [6.864, 7.334, 21.136], [1.288, 9.082, 22.953], [9.696, 7.366, 18.742], [9.345, 9.085, 22.898], [4.094, 5.587, 22.908], [4.64, 3.981, 14.002], [1.545, 10.453, 17.644], [0.709, 1.109, 15.472], [0.609, 5.514, 14.806], [9.594, 9.125, 14.77], [8.493, 4.292, 10.864], [5.246, 2.164, 19.183], [5.608, 4.272, 17.895], [6.233, 6.038, 15.687], [1.164, 1.332, 12.482], [9.313, 2.426, 15.45], [3.802, 9.036, 12.69], [6.228, 5.885, 12.55], [6.962, 9.255, 15.425], [2.756, 1.759, 13.144], [6.381, 4.437, 14.14], [4.52, 7.748, 15.492]]}, "structure_after_r2SCAN": {"cell_angstrom": [10.5, 10.5, 28.0], "elements": "O O Si O O O O Si Si O O Si O O O Si O O Si Si Si O O Si O O O Si O O Si Si O O O O O Si Si O O O Si Si O O Si O O Si O O O O O O O O O Si O Si Si O O O O Si Si O O Si Hf O O O Hf Hf O O O Hf O Hf O Hf Hf O O Hf Hf O O O O Hf O O O O Hf Hf O Hf Hf O O O O O O O O O Hf Hf Hf Hf O O O O O Hf O O Hf O O O O Hf O O O Hf Hf O O O Hf O O O O O O O O O O O U U O O O O U U", "tags": "1000101110101100011011011111001100111011010100010001010111100101000010001122121211112122222221222112121221121122111212221221111111121222112212211111111111111111", "positions_angstrom": [[3.659, 5.366, 11.241], [0.514, 7.755, 7.838], [7.578, 5.099, 5.876], [5.448, 2.96, 7.23], [1.25, 9.707, 12.772], [6.96, 9.418, 5.659], [8.125, 1.071, 16.609], [7.384, 3.058, 10.817], [3.043, 0.324, 9.42], [1.35, 4.02, 5.292], [2.477, 3.756, 17.085], [0.034, 3.964, 6.276], [1.95, 0.905, 10.481], [7.921, 9.761, 12.758], [3.249, 5.728, 5.522], [6.077, 6.374, 8.13], [7.47, 6.648, 5.302], [9.826, 6.067, 9.498], [8.064, 8.801, 14.065], [3.808, 7.034, 6.286], [5.106, 4.903, 10.617], [7.592, 1.928, 11.965], [5.039, 7.69, 5.457], [10.203, 4.732, 13.549], [8.196, 6.942, 11.125], [7.517, 2.376, 9.373], [5.964, 3.641, 11.321], [6.864, 7.181, 11.973], [6.71, 7.757, 7.563], [0.316, 5.029, 7.468], [7.872, 0.832, 8.989], [4.479, 8.851, 11.13], [4.504, 6.445, 7.66], [2.979, 3.756, 7.363], [4.701, 8.495, 16.73], [4.283, 10.21, 10.307], [10.231, 5.536, 12.144], [4.164, 3.02, 8.187], [9.19, 5.701, 10.903], [2.275, 8.342, 14.653], [4.05, 3.232, 5.039], [1.848, 6.124, 9.464], [5.555, 2.891, 5.624], [2.263, 8.482, 13.012], [9.461, 0.794, 8.47], [3.743, 1.508, 8.596], [9.966, 0.881, 6.94], [7.843, 10.44, 10.323], [0.534, 10.145, 6.628], [2.902, 4.169, 5.772], [2.411, 9.718, 8.367], [5.998, 5.984, 9.698], [6.595, 4.036, 5.112], [8.601, 4.489, 14.024], [0.008, 2.388, 6.664], [9.9, 0.822, 11.653], [6.001, 8.399, 11.364], [1.906, 7.225, 12.033], [3.688, 7.76, 10.248], [0.559, 6.25, 8.478], [9.084, 4.483, 5.71], [8.29, 0.46, 11.795], [1.488, 8.949, 7.282], [4.505, 3.927, 9.432], [8.576, 0.774, 6.13], [6.12, 1.372, 5.449], [6.996, 5.216, 7.411], [7.029, 0.372, 6.385], [2.714, 6.573, 10.754], [2.605, 8.134, 6.396], [6.599, 0.377, 8.009], [6.583, 7.89, 5.938], [6.685, 2.192, 17.65], [3.292, 9.026, 19.073], [6.473, 5.458, 22.758], [1.554, 0.21, 20.952], [9.501, 3.615, 18.638], [2.665, 8.957, 21.234], [8.09, 7.297, 17.15], [9.331, 3.709, 20.754], [4.005, 6.416, 13.88], [6.954, 5.6, 17.447], [8.146, 3.778, 17.108], [3.88, 3.608, 18.613], [4.03, 1.96, 22.722], [1.299, 5.42, 16.583], [0.078, 0.207, 22.339], [4.084, 0.211, 20.758], [9.279, 1.96, 22.713], [2.668, 1.96, 21.243], [7.915, 5.458, 21.23], [9.278, 5.463, 22.709], [6.474, 8.953, 22.758], [0.13, 1.903, 18.482], [1.222, 1.958, 22.766], [5.329, 0.205, 22.343], [4.081, 3.707, 20.759], [0.543, 7.375, 16.838], [3.575, 1.154, 16.799], [6.8, 3.706, 20.951], [3.832, 7.183, 18.578], [5.328, 7.205, 22.336], [3.132, 6.459, 16.652], [5.329, 3.706, 22.344], [7.916, 1.957, 21.236], [2.717, 1.908, 19.075], [6.054, 0.091, 17.8], [1.551, 3.708, 20.953], [9.514, 9.61, 17.048], [0.14, 5.326, 18.268], [9.328, 7.207, 20.747], [6.801, 0.207, 20.949], [0.157, 3.16, 13.385], [0.403, 8.614, 19.263], [10.201, 10.331, 18.837], [0.076, 3.708, 22.342], [1.694, 1.77, 17.005], [2.665, 5.46, 21.236], [1.22, 5.461, 22.76], [9.332, 0.212, 20.751], [7.386, 7.415, 13.495], [4.079, 7.206, 20.752], [6.473, 1.954, 22.762], [7.519, 9.391, 17.151], [8.008, 2.178, 19.126], [0.044, 3.376, 16.418], [4.146, 0.347, 18.527], [2.999, 5.434, 19.135], [8.222, 5.459, 19.097], [6.781, 2.893, 15.147], [5.662, 6.676, 18.428], [0.076, 7.208, 22.334], [8.283, 9.06, 19.094], [1.548, 7.208, 20.942], [4.031, 8.956, 22.709], [7.915, 8.957, 21.228], [0.586, 9.144, 15.856], [8.76, 1.198, 14.016], [6.799, 7.207, 20.941], [1.222, 8.955, 22.758], [9.643, 7.227, 18.565], [9.28, 8.959, 22.704], [4.029, 5.461, 22.714], [4.705, 3.858, 13.842], [1.358, 10.278, 17.441], [0.614, 1.003, 15.285], [0.579, 5.426, 14.706], [9.593, 8.726, 14.543], [8.44, 4.265, 10.881], [5.208, 2.043, 19.017], [5.573, 4.019, 17.59], [6.073, 5.886, 15.525], [1.14, 1.274, 12.44], [9.279, 2.3, 15.323], [3.807, 8.931, 12.636], [5.986, 5.826, 12.168], [6.997, 9.18, 15.218], [2.73, 1.66, 13.104], [6.417, 4.335, 13.909], [4.456, 7.44, 15.235]]}, "run_times": ["melt and quench of 2 cells with the learned potential PET-MAD, 64 runs (160 atoms): 1,976 to 4,891 s each on 4 vCPUs (AMD EPYC, Intel Xeon).", "r²SCAN relaxation, 128 runs (160 atoms): 357 to 4,882 s each on 16 vCPUs (AMD EPYC, Intel Xeon).", "HSE06 single point, 4 runs (160 atoms): 571 to 777 s each on 16 vCPUs (AMD EPYC)."]}